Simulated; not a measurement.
{"formula": "CdBeSe2", "space_group": "I-42d", "property": "dielectric response", "method": {"name": "r²SCAN perturbation theory, at 0 K", "program": "dft", "known_error": "In our tests against measurements, in r²SCAN, electronic permittivities of main-group and closed-shell compounds were typically 4% too high (65 crystals), and static ones under 20 were 4% off (85, mostly measured at room temperature)."}, "notes": ["The indices and the reflectance, at normal incidence, hold well below the gap and above the vibrations, and the polarisability is by Clausius and Mossotti's relation. A single permittivity is a mean over directions, and the single index and the reflectance follow from the mean electronic permittivity. The principal indices are listed lowest first, and the birefringence is their spread.", "Tensors have x along a and y in the plane of a and b, and a Born tensor is that of the atom at its site's listed position, with a row for each direction of the field.", "The listed frequencies are harmonic, at Γ and transverse, with each degenerate set given once. Stability away from Γ wasn't calculated.", "The static permittivity is for a cell that keeps its shape, so it leaves out any part from a piezoelectric strain.", "The remaining notes are on the crystal's structure and ground state.", "The gap in r²SCAN is typically 20 to 30% too narrow, by our tests."], "caution": "Some of these results are doubtful; see the notes after them.", "structure": {"cell": {"a": 5.731, "c": 10.8}, "sites": [["Cd", "4a", 0, 0, 0], ["Be", "4b", 0, 0, 0.5], ["Se", "8d", 0.3088, 0.25, 0.125]], "relaxed_in": "r²SCAN", "starting_structure": "a calculated one from the Alexandria database"}, "values": {"static_permittivity": 9.47, "electronic_permittivity": 6.14, "ionic_permittivity": 3.33, "refractive_index": 2.48, "principal_refractive_indices": [2.416, 2.509, 2.509], "birefringence": 0.093, "reflectance_below_the_gap": 0.181, "electronic_polarisability_Å3_per_formula_unit": 13.4, "static_permittivity_tensor": [[9.53, 0, 0], [0, 9.53, 0], [0, 0, 9.36]], "electronic_permittivity_tensor": [[6.3, 0, 0], [0, 6.3, 0], [0, 0, 5.84]], "born_charges_e": [{"site": "Cd", "mean": 2.2, "tensor": [[2.29, -0.14, 0], [0.14, 2.29, 0], [0, 0, 2.01]]}, {"site": "Be", "mean": 1.78, "tensor": [[1.74, 0.18, 0], [-0.18, 1.74, 0], [0, 0, 1.85]]}, {"site": "Se", "mean": -1.99, "tensor": [[-1.96, 0, 0], [0, -2.07, 0.32], [0, 0.26, -1.93]]}], "infrared_active_frequencies_cm-1": [61, 90, 126, 182, 188, 190, 418, 435, 470], "permittivity_that_each_adds": [0.05, 0.53, 0.85, 0.46, 0.09, 0.2, 0.16, 0.44, 0.55], "other_optical_frequencies_cm-1": [79, 176, 180, 199, 201, 488], "highest_polar_longitudinal_frequency_cm-1": 503}, "ground_state": {"method": "r²SCAN", "program": "dft", "energy_above_hull_meV_per_atom": 29, "magnetic_order": "none"}, "notes_on_the_results": {"notes": ["The k-mesh may be coarse for the vibrations. It wasn't refined further, since a small error in their forces would change the static permittivity by under 4%.", "Of the 3.33 that the ions add to the mean permittivity, 0.85 comes from the vibration at 126 cm⁻¹ (kinetic energy 61% Se and 34% Cd), 0.55 from that at 470 cm⁻¹ (96% Be) and 0.53 from that at 90 cm⁻¹ (48% Se and 46% Cd). The polar vibrations' mean frequency, weighted by what each adds and taken over inverse squares, is 150 cm⁻¹. That leaves out those under 90 cm⁻¹, which together add only 0.05.", "The lowest optical vibration's kinetic energy is 66% Cd and 34% Se, and the highest one's 98% Be."]}, "run_times": {"this_property": ["r²SCAN DFPT Γ-point phonons, permittivity and Born charges with their ground state (8 atoms, 5×5×5 k-mesh, further k-points of its own for the field's response): 42 s on 16 vCPUs (AMD EPYC)."]}}